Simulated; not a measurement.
{"formula": "Zr2Co4P3", "space_group": "P-62m", "property": "magnetic ground state among collinear orders", "method": {"name": "r²SCAN", "program": "dft", "known_error": "On metals of V to Ni other than oxides and halides in our tests, it told rightly whether a magnet has a net moment or is an antiferromagnet in 82 of 96, made strong magnets' net moments 14% too large on average, and gave moments to 13 of 22 that have no magnetic order. Its competing phases and elements may have used one too. Put on one zero, their energies agreed within 0.13 meV per atom in nine of ten, but about one magnetic run in fifty ended in another state."}, "notes": ["The moments are spins alone, and a site's is that within a sphere whose radius is about 0.4 of its atom's shortest bond.", "A label such as Co1 counts that element's sites, in the structure's order.", "The polarisation is averaged over about 0.1 eV.", "Moments that are too large can reverse the polarisation's sign, as they do in iron.", "In our tests r²SCAN made most magnetic metals' net moments too large, a few by over half. A weak moment can be several times too large, and even a large one may not be real."], "caution": "Some of these results are doubtful; see the notes after them.", "values": {"magnetic_order": "ferromagnetic", "kind_of_order_is_decided_in_this_method": false, "net_moment_μB_per_formula_unit": 0.53, "magnetisation_T": 0.054, "site_moments_μB": {"Co1": -0.12, "Co2": 0.53, "Co3": 0.29, "Co4": -0.09}, "spin_polarisation_at_fermi_level_percent": 81, "list_of_orders": [{"order": "spins opposed in none of the Co2–Co2 pairs at 3.65 Å, none of the Co3–Co3 pairs at 4.01 Å and 2/3 at 5.29 Å", "energy_meV_per_magnetic_atom": -0.5}, {"order": "parallel spins", "energy_meV_per_magnetic_atom": 0}, {"order": "spins opposed in none of the Co2–Co2 pairs at 3.65 Å, 2/3 of the Co3–Co3 pairs at 4.01 Å and 2/3 at 5.29 Å", "energy_meV_per_magnetic_atom": 1.3}]}, "structure": {"cell": {"a": 12.015, "c": 3.653}, "sites": [["Zr", "2c", "1/3", "2/3", 0], ["Zr", "3f", 0.4423, 0, 0], ["Zr", "3g", 0.8242, 0, 0.5], ["Co", "1a", 0, 0, 0], ["Co", "3g", 0.2772, 0, 0.5], ["Co", "6j", 0.1805, 0.373, 0], ["Co", "6k", 0.1261, 0.6439, 0.5], ["P", "3f", 0.1759, 0, 0], ["P", "3f", 0.6541, 0, 0], ["P", "6k", 0.1743, 0.4807, 0.5]], "relaxed_in": "r²SCAN", "starting_structure": "a calculated one from the Materials Project"}, "ground_state": {"method": "r²SCAN", "program": "dft", "energy_above_hull_meV_per_atom": 0}, "notes_on_the_results": {"notes": ["By their coarse meshes of k-points, the list's energies can be several meV off.", "The magnetic order is undecided, since the lowest states are too close to rank with confidence. One of them has opposed spins and no net moment, and the values are for another.", "No state is clearly lower than this one, of those found from 59 collinear starts. The list's distances and energies, per magnetic atom, are from rougher runs with fewer k-points, on the structure relaxed from parallel spins. With the full k-points, and relaxed only where that promised a gain, the best other state lies 0.4 meV per magnetic atom lower. That is so slight that parallel spins are shown by convention. The list leaves out further states, from +1.7 up. The atoms that count as magnetic here are 56% of the Co.", "The minority spin has a gap of 0.32 eV, with the Fermi level within 0.05 eV of its lower edge."]}}